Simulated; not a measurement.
{"step": "CH3C(CH2)NCCHN* → CH3C(CH)NCCHN* + H*", "face": "CoSi(100)", "about": "Part of a network of reactions for the thermal atomic layer deposition of CoSi on itself. The slab was cut from the crystal at rev-vdW-DF2's lattice (a = 4.419 Å), and is 7.5 Å thick, with its lowest 50% of atoms held and Co and Si outermost. In rev-vdW-DF2 it had the lowest surface energy, by only 1 to 3%, of 29 endings of 6 low-index faces that aren't polar, each in its smallest cell, at chemical potentials midway between those of the film's equilibria with its two neighbouring solids. In rev-vdW-DF2's tests of this slab with Cl, CO and an adatom, a finer k-mesh than the energies' moved an energy of adsorption by up to 0.008 eV (0.5%), a wider cell (where the site was the same) by 0.005 eV (0.3%), and more held layers by 0.01 eV (0.7%), where the percentages are of those energies' mean size. The clean slab has no moment in rev-vdW-DF2, but r²SCAN+rVV10 has a magnetic state that is 20 meV an atom lower, which isn't used.", "method": "Plane-wave PAW DFT in our DFT code. rev-vdW-DF2 made the structures and vibrations, from starts that learned potentials proposed, and r²SCAN+rVV10, optB88-vdW and RPBE are single points on those structures. optB88-vdW is close kin to rev-vdW-DF2, so their agreement shows little, and RPBE has no dispersion, so it binds large fragments too weakly. A star marks what is adsorbed. Each fragment is alone in its cell on a clean face, where a film that grows is crowded and rough. Energies are electronic, with no zero-point energy unless they say so. The slab is Co48Si48, with its lowest 48 atoms held, in a cell of 1.17 nm² by 25 Å, with a dipole correction. Its k-mesh is 2×2 shifted for structures and 3×3 for energies, which are extrapolated from a Gaussian smearing of 0.2 eV. Each energy had a search for lower electronic states. rev-vdW-DF2's also tested for a magnet, and the other methods have spin only where it found one. Wavenumbers are with the slab held still, so by the reduced mass the stretch of a bond to one of its atoms is too low, by up to about half where that atom is much the lighter. Reactants and products are each at their lowest found, and apart, from runs that aren't among those timed here. Atoms count as bonded within 1.22 times the sum of their covalent radii plus 0.1 Å, and hollows of different stacking aren't told apart.", "search": "The learned potential PET-MAD began 18 scans and 40 guesses with the bonds half made, and refined the lowest, which it also tried at 24 other places. Another learned potential climbed from 32 copies of the lowest tops. A second search began from a low pose of CH3C(CH2)NCCHN* that DFT had relaxed, and DFT also tried pulling that apart. DFT tried 2 of the lowest paths, and a lower one may exist. Moves between sites and conformers are taken to be faster than the step. One calculator jumped between all these structures, which is the likely cause of any warning on its trajectory's energy.", "known_errors": ["Against 15 barriers of small molecules on Ru, Rh, Ir and NiAl, derived from measurements (three are those of functionals that match molecular beams, one of them RPBE), the mean absolute error was 0.41 eV (46% of the mean size) in rev-vdW-DF2, 0.50 (55%) in r²SCAN+rVV10, 0.35 (39%) in optB88-vdW and 0.16 (18%) in RPBE. On average rev-vdW-DF2 put the 7 from the gas 0.56 eV (77%) too low, the 5 splittings on the surface 0.29 eV (31%) too low and the 3 recombinations 0.28 eV (22%) too high. In rev-vdW-DF2, 29 differences between them of over 0.2 eV (0.87 on average) were 58% off, and 86% had the right sign. So rev-vdW-DF2 missed our pass mark (0.2 eV and 25%, with differences under 50% off and 85% right in sign). RPBE met it. Trends between faces are barely tested. No measured case had a halogen, a precursor or a large ligand, or was on Mo or a silicide.", "A random 162 steps were searched again on PET-MAD alone, about three times as hard and from another seed. In rev-vdW-DF2 its top was over 0.1 eV lower (about 14% of a typical barrier) in 24, and that much higher in 11. Only 10 of the lower ones were converged saddles that lead to the products, and those were at most 0.5 eV lower.", "As a test of the program alone, VASP made r²SCAN+rVV10 single points on the same structures for 1099 steps of smaller fragments without spin. Its barriers differed from our DFT code's by a mean 0.004 eV (0.6% of their mean size), and by at most 0.03."], "outcome": "The top is a saddle that was converged on DFT's forces, with a negative curvature along its mode. DFT relaxations from its two sides gave the structures before and after it. Those could stop at 0.05 eV/Å, so either may be a shelf and no true minimum.", "top_above_the_reactants_eV": {"rev-vdW-DF2": 0.75, "r²SCAN+rVV10": 0.78, "optB88-vdW": 0.77, "RPBE": 0.64, "range": "0.14 eV, 19% of their mean size (0.03 eV without RPBE)"}, "reaction_energy_eV": {"rev-vdW-DF2": 0.54, "r²SCAN+rVV10": 0.6, "optB88-vdW": 0.51, "RPBE": 0.44, "range": "0.16 eV, 31% of their mean size (0.09 eV without RPBE)", "signs": "agree"}, "rates": {"about": "By transition-state theory, at kT/h over the highest in free energy of the top and the two sides, with no tunnelling, diffusion or count of equivalent paths. Where two fragments meet, a constant is per site, and is to be multiplied by both coverages. The adsorbate's atoms vibrate harmonically on a rigid slab, with imaginary modes and those under 50 cm⁻¹ raised to that, which understates the entropy of what is loosely bound.", "°C": [200, 300, 400], "forward": {"rev-vdW-DF2_zero_point_change_to_the_top_eV": -0.15, "rev-vdW-DF2_prefactor_over_the_top_at_300_°C_per_s": "4.4e+13", "log10_rate_constant_per_s": {"rev-vdW-DF2": [7.2, 8.4, 9.3], "r²SCAN+rVV10": [6.9, 8.2, 9.1], "optB88-vdW": [7.0, 8.2, 9.1], "RPBE": [8.4, 9.4, 10.1], "range": [1.5, 1.2, 1.0], "range_without_RPBE": [0.3, 0.2, 0.2]}}, "backward": {"rev-vdW-DF2_zero_point_change_to_the_top_eV": -0.02, "rev-vdW-DF2_prefactor_over_the_top_at_300_°C_per_s": "1.4e+13", "log10_rate_constant_per_s": {"rev-vdW-DF2": [11.0, 11.4, 11.7], "r²SCAN+rVV10": [11.4, 11.8, 12.0], "optB88-vdW": [10.5, 11.0, 11.4], "RPBE": [11.2, 11.6, 11.9], "range": [0.9, 0.8, 0.6], "range_without_RPBE": [0.9, 0.8, 0.6]}}}, "in_rev-vdW-DF2": {"apart": {"CH3C(CH2)NCCHN*": "C to 1 Co (×4); N to 1 Si; N to 1 Co and 1 Si", "CH3C(CH)NCCHN*": "C to 1 Co and 1 Si; C to 1 Co (×2); N to 2 Co and 1 Si", "H*": "H to 1 Co and 1 Si"}, "along_the_path": {"before": {"eV_against_the_top_on_the_structures_mesh": -0.29, "parting_C1–H3_Å": 1.17, "bonded": "C to 1 Co and 1 Si; H to 1 Co; C to 1 Co (×2); N to 2 Co and 1 Si"}, "top": {"eV_against_the_top_on_the_structures_mesh": 0.0, "parting_C1–H3_Å": 1.7, "bonded": "C to 1 Co and 1 Si; H to 1 Co; C to 1 Co (×2); N to 2 Co and 1 Si"}, "after": {"eV_against_the_top_on_the_structures_mesh": -0.05, "parting_C1–H3_Å": 2.16, "bonded": "C to 1 Co and 1 Si; H to 1 Co; C to 1 Co (×2); N to 2 Co and 1 Si"}}, "at_the_top": {"bonds_to_the_slab_Å": {"C1–Si(s)": [1.94], "C1–Co(s)": [2.05], "H3–Co(s)": [1.49], "C10–Co(s)": [1.92], "C11–Co(s)": [2.15], "N13–Si(s)": [1.77], "N13–Co(s)": [1.9, 2.18]}, "own_bonds_Å": {"C1–C4": 1.46, "C4–C5": 1.51, "C4–N9": 1.29, "N9–C10": 1.3, "C10–C11": 1.47, "C11–N13": 1.37}, "bader_charge_e": -1.94, "bader_charges_e": {"C1": -0.71, "C4": 0.67, "C5": 0.03, "N9": -1.34, "C10": 0.43, "C11": 0.34, "N13": -1.46}, "work_function_eV": {"clean": 4.79, "with_it": 4.2}, "d_band_centre_of_the_bonded_atoms_when_clean_eV": -1.12, "largest_move_of_a_slab_atom_Å": 0.34, "wavenumbers_cm-1": "580i 73 111 158 178 226 269 282 354 382 412 455 476 509 555 591 629 679 836 854 915 970 999 1029 1133 1194 1243 1273 1337 1347 1424 1432 1676 1947 2938 2977 2994 3006 3051", "structure_Å": "C1 0.00 0.00 1.64; H2 0.90 0.25 2.22; H3 -0.50 1.61 1.49; C4 -1.00 -0.60 2.53; C5 -0.50 -1.18 3.83; H6 -0.02 -0.40 4.44; H7 -1.32 -1.63 4.39; H8 0.26 -1.95 3.62; N9 -2.26 -0.66 2.29; C10 -3.25 -0.67 1.44; C11 -4.23 0.43 1.48; H12 -4.07 1.28 2.17; N13 -5.48 0.24 0.97; Si(s) 0.67 -0.93 0.08; Co(s) -0.39 1.24 0.05; Co(s) -3.38 -1.88 -0.04; Co(s) -4.10 0.73 -0.64; Si(s) -5.59 -1.20 -0.06; Co(s) -6.64 1.39 0.00"}}, "run_times": ["a search for a fragment's poses with the learned potential PET-MAD (109 atoms): 997 s on 16 vCPUs (AMD EPYC).", "a search for a step's saddles with the learned potential PET-MAD, 2 runs (109 atoms): 666 to 1,359 s each on 16 vCPUs (AMD EPYC, Intel Xeon).", "rev-vdW-DF2 search for a saddle and its ends in our DFT code, with the learned potential PET-MAD choosing the steps, 3 runs (109 atoms): 454 to 3,802 s each on 16 vCPUs (AMD EPYC).", "rev-vdW-DF2 relaxation of a slab in our DFT code (96 atoms): 26 s on 16 vCPUs (AMD EPYC).", "rev-vdW-DF2 single point on a slab in our DFT code, with a search for lower electronic states, 3 runs (96 to 109 atoms): 18 to 539 s each on 16 vCPUs (AMD EPYC).", "r²SCAN+rVV10 single point on a slab in our DFT code, with a search for lower electronic states, 2 runs (96 to 109 atoms): 173 to 306 s each on 16 vCPUs (AMD EPYC, Intel Xeon).", "optB88-vdW single point on a slab in our DFT code, with a search for lower electronic states, 2 runs (96 to 109 atoms): 42 to 100 s each on 16 vCPUs (AMD EPYC, Intel Xeon).", "RPBE single point on a slab in our DFT code, with a search for lower electronic states, 2 runs (96 to 109 atoms): 36 to 75 s each on 16 vCPUs (AMD EPYC).", "searches for saddles and their ends with a learned potential, and not DFT (109 atoms): 7 s on one shared H100.", "rev-vdW-DF2 force constants of an adsorbate by finite differences in our DFT code, 3 runs (109 atoms): 527 to 1,782 s each on 16 vCPUs (AMD EPYC, Intel Xeon)."]}